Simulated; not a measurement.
{"formula": "TiS3", "space_group": "P2_1/m", "property": "quasiparticle band gap", "method": {"name": "G₀W₀ from r²SCAN, without phonons or spin–orbit coupling", "program": "dft", "known_error": "In our tests on nine chalcogenides, nitrides and silicides of early transition metals, G₀W₀ from r²SCAN missed the measured gap by 0.15 eV on average, and was usually too wide."}, "notes": ["The DFT code gives the quasiparticle levels, and our own scripts extrapolate them in plane waves and k-points and interpolate them onto a denser mesh of k-points.", "Coordinates of k are in the reciprocal axes of the conventional cell."], "caution": "Some of these results are doubtful; see the notes after them.", "values": {"band_gap_eV": 1.12, "gap_type": "indirect, but nearly direct", "valence_top_at": "Γ", "conduction_bottom_at": "zone-boundary point k = (0, 0, 0.5)", "least_direct_gap_eV": 1.14, "least_direct_gap_at": "zone-boundary point k = (0, 0, 0.5)", "numerical_error_eV": 0.05, "quasiparticle_weight_at_valence_top": 0.73, "quasiparticle_weight_at_conduction_bottom": 0.71, "gap_between_the_same_states_in_r²SCAN_eV": 0.5, "gap_between_the_same_states_with_bare_exchange_eV": 7.9}, "measured": ["The measured band gap is 1.2 ± 0.08 eV, at room temperature, by scanning tunnelling spectroscopy, on exfoliated ribbons, taken here to be of the form with space group P2_1/m (Molina-Mendoza et al., arXiv:1509.05577, 2015).", "Another published value of the band gap is about 1 eV, at an unstated temperature, on whiskers, taken here to be of the form with space group P2_1/m (quoted by Lipatov et al., 2015).", "A measured gap includes the effects of vibrations and of spin–orbit coupling, which usually narrow it, and an optical one is lower again by the exciton's binding. Where the gap is indirect, a value that isn't said to be direct or indirect may be the lowest direct gap.", "Measured: band gap 1.0 eV.", "Measured: band gap 0.9 eV (77 K, photocurrent spectroscopy).", "Measured: band gap 1.3 eV."], "structure": {"cell": {"a": 4.996, "b": 3.402, "c": 8.818, "beta": 97.44}, "sites": [["Ti", "2e", 0.2155, 0.25, 0.3476], ["S", "2e", 0.0293, 0.25, 0.822], ["S", "2e", 0.6227, 0.25, 0.8254], ["S", "2e", 0.7381, 0.25, 0.4498]], "relaxed_in": "r²SCAN+rVV10", "starting_structure": "a measured one from the Crystallography Open Database"}, "ground_state": {"method": "r²SCAN+rVV10", "program": "dft", "energy_above_hull_meV_per_atom": 0, "band_gap_eV": 0.48, "magnetic_order": "none"}, "notes_on_the_results": {"notes": ["G₀W₀ starts from r²SCAN without rVV10, whose gap on this structure is 0.50 eV.", "Other k-points, in another valley or along a flat band, lie so near an edge in energy that whether the gap is direct is too close to tell.", "On 112 k-points, with the screening and the empty bands cut off at 100 eV, G₀W₀'s gap is an unconverged 1.07 eV. Extrapolating the mesh, from 50 and 112 points, changes that by 0.00 eV. Extrapolating the basis, by runs with harder PAW files and cutoffs of up to 260 eV on a coarser mesh, and by a remainder that is fitted to higher cutoffs in small cells, changes it by +0.05 eV. The numerical error is about ±0.05 eV, mostly from the basis.", "The remaining notes are on the crystal's structure and ground state.", "Learned potentials relaxed some other structures of this formula and put them higher, and DFT didn't calculate them, so one may still be lower."]}, "run_times": {"this_property": ["G₀W₀@r²SCAN quasiparticle energies with their ground state, 5 runs (8 atoms): from 23 s (4 k-points, 368 bands, 100 eV screening cutoff) to 7.1 min (50 k-points, 368 bands, 100 eV screening cutoff) on 4 vCPUs (Intel Xeon), summing to 16 min.", "G₀W₀@r²SCAN quasiparticle energies with their ground state (8 atoms, 112 k-points, 368 bands, 100 eV screening cutoff): 6.9 min on 16 vCPUs (AMD EPYC).", "r²SCAN+rVV10 single point with band energies (8 atoms, 150 k-points, bands at 53 k-points): 15 s on 4 vCPUs (Intel Xeon).", "Together these used 3.0 vCPU-hours."]}}